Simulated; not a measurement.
{"formula": "KMgBO3", "space_group": "P2_13", "property": "Seebeck coefficient against doping and temperature", "of": {"carriers": "electrons"}, "method": {"name": "Boltzmann equation at a constant relaxation time, on HSE06's bands with spin–orbit coupling, as our own script fitted them to its levels and r²SCAN's", "program": "The DFT code and BoltzTraP2 26.3.1", "known_error": "In our only tests with gaps over 1 eV in r²SCAN, on three oxides and TiCoSb, whose gaps reach 2.2 eV, it fell short of all 14 measured coefficients, typically by a third."}, "notes": ["BoltzTraP2 interpolated the bands from 61 k-points that symmetry leaves distinct, and misses further points near the edges by about 1 meV.", "Each mass is that of one parabolic band with as many electrons and the same conductivity or Seebeck coefficient.", "While one sign of carrier conducts, the coefficient depends on how the relaxation time changes with energy, and not on its length. The second set of values has scattering in proportion to the density of states, which in doped crystals missed measurements by more, nearly always falling short, and sometimes had the wrong sign.", "The highest power factor is sought among the dopings of 10¹⁷ to 10²¹ per cm³ that give the coefficient the carriers' own sign, and leave the Fermi level within 0.5 eV of the gap.", "Doping only moves the Fermi level in the static crystal's bands, which is crude at 10²¹ per cm³. Phonon drag and polarons are left out, and whether the crystal can be so doped or so heated isn't calculated.", "The remaining notes are on the crystal's structure and ground state.", "The gap in r²SCAN is typically 20 to 30% too narrow, by our tests."], "caution": "Some of these results are doubtful; see the notes after them.", "structure": {"cell": {"a": 6.813}, "sites": [["K", "4a", 0.1152, 0.1152, 0.1152], ["Mg", "4a", 0.3939, 0.3939, 0.3939], ["B", "4a", 0.8444, 0.8444, 0.8444], ["O", "12b", 0.0047, 0.3345, 0.7891]], "relaxed_in": "r²SCAN", "starting_structure": "a measured one from the Crystallography Open Database"}, "values": {"net_doping_per_cm3": [1e+18, 1e+19, 1e+20, 1e+21], "seebeck_coefficient_microvolt_per_K": {"300 K": [-412, -221, -73, null], "600 K": [-502, -306, -130, null], "900 K": [-555, -358, -173, null]}, "seebeck_coefficient_with_scattering_by_density_of_states_microvolt_per_K": {"300 K": [-363, -178, -48, null], "600 K": [-454, -260, -94, null], "900 K": [-506, -310, -131, null]}, "conductivity_over_relaxation_time_1e18_per_ohm_m_s": {"300 K": [0.052, 0.52, 5.0, null], "600 K": [0.051, 0.51, 5.0, null], "900 K": [0.05, 0.5, 4.9, null]}, "fermi_level_above_the_conduction_band_bottom_eV": {"300 K": [-0.06, 0.01, 0.14, null], "600 K": [-0.17, -0.05, 0.13, null], "900 K": [-0.31, -0.12, 0.1, null]}, "conductivity_mass_in_electron_masses": {"300 K": [0.54, 0.54, 0.56, null], "600 K": [0.55, 0.55, 0.57, null], "900 K": [0.56, 0.56, 0.58, null]}, "seebeck_mass_in_electron_masses": {"300 K": [0.53, 0.53, 0.54, null], "600 K": [0.54, 0.54, 0.54, null], "900 K": [0.54, 0.54, 0.54, null]}, "highest_power_factor_over_relaxation_time_1e10_W_per_m_K2_s": {"300 K": 3.0, "600 K": 8.5, "900 K": 15}, "doping_at_that_power_factor_per_cm3": {"300 K": 3e+19, "600 K": 1e+20, "900 K": 2e+20}, "seebeck_coefficient_at_that_power_factor_microvolt_per_K": {"300 K": -131, "600 K": -130, "900 K": -136}, "gap_of_these_bands_eV": 6.23}, "ground_state": {"method": "r²SCAN", "program": "dft", "energy_above_hull_meV_per_atom": 1, "magnetic_order": "none"}, "notes_on_the_results": {"notes": ["The bands are r²SCAN's, corrected by a fit to HSE06's own levels at 34 k-points. Near the edges the fit misses a point that is left out of it by about 1 meV, on average.", "The bands have a gap of 6.23 eV, against a gap of 5.13 eV in r²SCAN with spin–orbit coupling.", "Within 0.3 eV of their bottom, the conduction bands have minima at Γ (one valley).", "A null Seebeck coefficient at one doping is where the Fermi level would lie over 0.5 eV beyond the gap, which wasn't calculated."]}, "run_times": {"this_property": ["r²SCAN+SOC single point with band energies, 6 runs (24 atoms, 32 k-points): from 8 s (bands at 4 k-points) to 45 s (bands at 56 k-points) on 16 vCPUs (AMD EPYC), summing to 1.8 min.", "Gaussian-process model of a hybrid's correction to the bands, 3 runs: 1 to 2 s each on 4 vCPUs (Intel Xeon), summing to 5 s.", "HSE06+SOC single point with band energies, 5 runs (24 atoms, 3×3×3 k-mesh, bands at 6 k-points, light settings): 88 s to 1.8 min each on 32 vCPUs (AMD EPYC), summing to 8.0 min.", "BoltzTraP2, band interpolation and Boltzmann transport (24 atoms, 36 bands, 61 irreducible k-points): 7 s on 4 vCPUs (Intel Xeon).", "BoltzTraP2, band interpolation and search for valleys (24 atoms, 36 bands, 61 irreducible k-points): 2 s on 4 vCPUs (Intel Xeon).", "Together these used 4.7 vCPU-hours."]}}